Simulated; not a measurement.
{"subject": "Diffusion of one Co adatom on two layers of pseudomorphic Cu on Ir(111)", "series": ["Adatoms on two layers of pseudomorphic Cu on Ir(111), in which the adatom changes", "Co adatoms on Ir(111), with a pseudomorphic cap beneath them, in which the cap changes"], "substrate": "The cell has Cu₃₂Ir₄₈ and one adatom, in 10.84 × 10.84 Å at 60°, and is 24.4 Å high. It was cut from the fcc crystal (a = 3.834 Å in r²SCAN+rVV10), with close-packed rows along x, and its lowest 32 atoms are held. The added element's arrangement is a chosen model, begun on the sites that continue the metal's own stacking, and wasn't compared with others, such as mixed, clustered or misfitted ones. The clean slab was relaxed in each semilocal method, also from one random shake, which found nothing lower by over 0.02 eV. No other reconstruction was tried, whatever the real face does.", "method": {"r²SCAN+rVV10": "Plane-wave PAW in the DFT code, with a cutoff of 570 eV (the middle of a smooth one), 3 × 3 k-points centred on Γ, Gaussian smearing of 0.15 eV extrapolated to zero, and a dipole correction. Spin is collinear, with a free moment. Each site and saddle is converged to 0.03 eV/Å on DFT's own forces, and each saddle's DFT curvature along its path is negative or nearly zero, unless a doubt says otherwise. Forces had an SCF tolerance of 1e-6 eV an atom, which is looser than the default. Each energy had the default, and the program's search for lower electronic states.", "PBEsol": "Converged in the same way at its own lattice constant (-0.1%), with a cutoff of 420 eV. It had a search of its own, from r²SCAN+rVV10's paths.", "RPBE": "Converged in the same way at its own lattice constant (+1.4%), with a cutoff of 420 eV. It had a search of its own, from r²SCAN+rVV10's paths.", "search": "The learned potential PET-OMat-S v1.0.0, corrected to this case's 30 r²SCAN+rVV10 points, proposed the structures. From 6 unlike places it found 2 sites and traced 2 paths between sites, and 4 exchanges with one surface atom, of which DFT followed the lowest if it came within about 0.6 eV of the hops. Every energy here is DFT's, but which sites a saddle joins, and the stability of each point in other directions, rest on that corrected potential.", "left_out": "The energies have no zero-point or thermal part, and no spin–orbit coupling. The cell is neutral, and the surface has no defects but those named."}, "known_errors": ["No measurement on a strained, capped, alloyed or partly covered metal was compared. Against 87 measured barriers on flat faces, mostly of metals, r²SCAN+rVV10's median error is 26% (0.08 eV), more often too high than too low, which misses our mark of 20%. Between cases that share an adatom or a substrate and differ by over 0.1 eV, it has the right order in 169 of 186 pairs, with a mean error of 47% of the mean difference. The measurements have errors too, and those of different laboratories sometimes differ severalfold. On the 67 that all three have, the median errors are 25% in r²SCAN+rVV10, 26% in PBEsol and 19% in RPBE.", "Against 26 measured adsorption energies of metal atoms, nearly all on metals, r²SCAN+rVV10's median error is 26% (0.53 eV; always guessing the measured median gives 15%), and it binds too strongly in 21. That misses our mark of 10%.", "A harder search from other starts, begun on another potential, was made for 24 random cases of this sort. It changed none of 31 barriers by over 0.03 eV, and 2 more had a value in only one of the searches. Rearranged structures are only met by chance, and it met one over 0.1 eV below the usual search's lowest in 1 of those cases. In one its lowest site was 1.6 eV (20%) higher.", "In 15 random cases on flat metals, two more layers with a finer k-mesh and more vacuum changed barriers by a mean of 0.01 eV (2% of their mean size) and at most 0.03 eV, and adsorption energies by a mean of 0.04 eV (1% or less of their mean size) and at most 0.14 eV. In 1 case the larger cell gave no barrier. In one more the two cells' lowest sites were unlike structures, 2.8 eV apart.", "In 11 random cases on flat metals, a wider cell changed barriers by a mean of 0.01 eV (3% of their mean size) and at most 0.07 eV, and adsorption energies by a mean of 0.04 eV (1% of their mean size) and at most 0.11 eV. In one more the two cells' lowest sites were unlike structures, 1.1 eV apart."], "meanings": "An adsorption energy is from the clean slab and the free atom, and is negative where the atom binds. A barrier for hopping is the highest saddle on the lowest route that was found from the adatom's lowest site to a copy of it, less that site's energy. A structure counts as rearranged, and not as a site, if an atom of the slab has left its place, or if the adatom lies over 2 Å below where it would touch the slab from above (by covalent radii). In an exchange the adatom takes a surface atom's place, and that atom becomes the adatom. Its barrier also counts from the lowest site.", "energies_eV": {"barrier for hopping, in the easiest direction": {"r²SCAN+rVV10": 0.058, "PBEsol": 0.148, "RPBE": 0.037}, "barrier for exchange with a surface atom": {"r²SCAN+rVV10": 0.319, "PBEsol": 0.119, "RPBE": 0.499}, "adsorption energy": {"r²SCAN+rVV10": -3.186, "PBEsol": -3.508, "RPBE": -2.398}}, "agreement_between_methods": ["The barrier for hopping spans 0.111 eV among these 3 methods, or 137% of their mean size.", "The adsorption energy spans 1.110 eV among these 3 methods, or 37% of their mean size.", "Of the easiest hop and exchange, the easiest hop is lower in r²SCAN+rVV10 and RPBE, while exchange is lower in PBEsol.", "They agree on the sign of each energy that more than one of them gives."], "rates_per_second": {"about": "At 25, 100, 250 and 400 °C, for crossing one copy of that saddle from the site that its barrier counts from, by transition-state theory with no tunnelling or recrossing. Every method takes r²SCAN+rVV10's prefactors, which treat the adatom alone, on a held slab, as a quantum harmonic oscillator. The prefactors haven't been checked against measurements, and an error of 0.1 eV in a barrier changes a rate 49-fold at 25 °C and 5.6-fold at 400 °C.", "hopping, in the easiest direction": {"prefactor": "4.6e12, 4.6e12, 4.6e12, 4.5e12 (from vibrations of 4.3, 5.0 and 5.0 THz at the site, and 4.4 and 5.3 THz across the saddle)", "note": "The barrier is under 3 kT from 25 °C in r²SCAN+rVV10 and RPBE, and from 400 °C in PBEsol. The motion is then no longer by separate hops, and the rate is only a scale.", "r²SCAN+rVV10": "4.8e11, 7.6e11, 1.3e12, 1.7e12", "PBEsol": "1.5e10, 4.6e10, 1.7e11, 3.5e11", "RPBE": "1.1e12, 1.5e12, 2.0e12, 2.4e12", "fastest_over_slowest": "75, 32, 12, 6.8"}, "exchange with a surface atom": {"prefactor": "4.6e12, 4.6e12, 4.6e12, 4.5e12 (assumed to be that for hopping in the easiest direction, so these rates may be tenfold off or more)", "note": "The barrier is under 3 kT from 250 °C in PBEsol. The motion is then no longer by separate hops, and the rate is only a scale.", "r²SCAN+rVV10": "1.9e7, 2.3e8, 3.9e9, 1.9e10", "PBEsol": "4.5e10, 1.1e11, 3.3e11, 5.8e11", "RPBE": "1.7e4, 8.4e5, 7.1e7, 8.3e8", "fastest_over_slowest": "2.7e6, 1.4e5, 4.6e3, 7.0e2"}}, "routes_in_r²SCAN+rVV10": {"barrier for hopping, in the easiest direction": "Routes of this height span the whole plane. On the corrected potential one of them has 2 moves, of 1.7 and 1.7 Å, and advances by (1.4, -2.4) Å.", "barrier for exchange with a surface atom": "On the corrected potential the Cu atom that is pushed out ends 3.2 Å from where the adatom was."}, "sites_and_saddles_in_r²SCAN+rVV10": {"lowest site": {"place": "an hcp hollow (above an atom of the second layer)", "nearest_neighbours_A": "3 Cu at 2.30", "height_over_the_clean_slab's_outermost_atom_A": 1.12, "most_displaced_atom_of_the_slab": "Cu, by 0.44 Å", "adatom's_Bader_charge_e": 0.16, "adatom's_Hirshfeld_moment_muB": 2.12, "cell's_moment_muB": 2.13, "change_in_the_work_function_eV": -0.06, "atoms_around_the_adatom_A": "Co 0.00 0.00 0.00; Cu 0.00 -2.00 -1.14; Cu -1.73 1.00 -1.14; Cu 1.73 1.00 -1.14; Cu 0.00 0.00 -2.85; Cu -2.62 -1.51 -1.09; Cu 2.62 -1.51 -1.09; Cu 0.00 3.03 -1.09; Cu -1.39 -2.37 -3.04; Cu 1.40 -2.37 -3.04; Cu -2.75 -0.02 -3.04; Cu 2.76 -0.02 -3.04; Cu -1.36 2.40 -3.04; Cu 1.36 2.40 -3.04"}, "saddle of the hop": {"energy_over_the_lowest_site_eV": 0.058, "place": "0.3 Å from a bridge", "nearest_neighbours_A": "2 Cu at 2.32, 1 Cu at 2.52", "height_over_the_clean_slab's_outermost_atom_A": 1.65, "most_displaced_atom_of_the_slab": "Cu, by 0.24 Å", "adatom's_Bader_charge_e": 0.12, "adatom's_Hirshfeld_moment_muB": 2.15, "cell's_moment_muB": 2.24, "change_in_the_work_function_eV": -0.21, "adatom's_rough_share_of_the_motion_along_the_path": 0.72, "atoms_around_the_adatom_A": "Co 0.00 0.00 0.00; Cu 0.56 1.51 -1.67; Cu -1.03 -1.24 -1.67; Cu 1.69 -0.98 -1.58; Cu -2.08 1.20 -1.56; Cu -0.86 0.50 -3.54; Cu 3.17 1.31 -1.63; Cu 0.45 -3.40 -1.63; Cu 1.81 0.53 -3.55; Cu 0.45 -1.83 -3.55; Cu -3.64 -1.06 -1.64; Cu -0.90 3.68 -1.64"}, "saddle of the exchange": {"energy_over_the_lowest_site_eV": 0.319, "nearest_neighbours_A": "1 Cu at 2.22, 1 Cu at 2.29, 1 Cu at 2.37, 1 Cu at 2.43, 1 Cu at 2.55, 1 Cu at 2.60, 1 Cu at 2.67", "height_over_the_clean_slab's_outermost_atom_A": 0.0, "most_displaced_atom_of_the_slab": "Cu, by 1.69 Å, with its neighbours 2 Cu at 2.20, 1 Co at 2.22 Å", "adatom's_Bader_charge_e": 0.1, "adatom's_Hirshfeld_moment_muB": 1.9, "cell's_moment_muB": 2.13, "change_in_the_work_function_eV": 0.13, "adatom's_rough_share_of_the_motion_along_the_path": 0.06, "atoms_around_the_adatom_A": "Co 0.00 0.00 0.00; Cu 0.19 -2.14 0.57; Cu 0.17 1.17 -1.96; Cu -1.30 1.98 0.02; Cu 1.59 1.84 0.01; Cu -1.15 -1.38 -1.81; Cu -2.53 -0.60 0.05; Cu 1.47 -1.32 -1.80; Cu 2.88 -0.54 0.05; Cu -2.52 0.98 -1.87; Cu 2.89 1.01 -1.89; Cu -1.64 -3.25 0.04; Cu 2.12 -3.05 0.03; Cu 0.21 -3.61 -1.79; Cu -1.17 3.39 -1.94; Cu 0.18 4.14 -0.01; Cu 1.52 3.36 -1.93; Ir -1.18 0.23 -3.99"}, "end of the exchange": {"nearest_neighbours_A": "1 Cu at 2.39, 1 Cu at 2.46, 2 Cu at 2.50, 2 Cu at 2.67, 2 Cu at 2.70, 1 Cu at 2.80, 1 Cu at 2.81", "height_over_the_clean_slab's_outermost_atom_A": 0.03, "most_displaced_atom_of_the_slab": "Cu, by 2.39 Å, with its neighbours 2 Cu at 2.35, 1 Co at 2.39 Å", "place": "in the place of the atom that it pushed out", "adatom's_Bader_charge_e": 0.18, "adatom's_Hirshfeld_moment_muB": 1.96, "cell's_moment_muB": 2.08, "change_in_the_work_function_eV": -0.16, "atoms_around_the_adatom_A": "Co 0.00 0.00 0.00; Cu 0.00 -1.68 1.69; Cu 0.00 1.52 -1.93; Cu -1.35 -0.82 -1.94; Cu 1.35 -0.82 -1.94; Cu -2.67 -0.04 0.00; Cu 2.67 -0.03 -0.01; Cu -1.35 2.34 -0.03; Cu 1.35 2.34 -0.03; Cu 1.43 -2.41 -0.02; Cu -1.43 -2.42 -0.02; Cu -2.70 1.53 -1.92; Cu 2.70 1.53 -1.92; Cu 0.00 -3.14 -1.93"}, "other site 1": {"energy_over_the_lowest_site_eV": 0.042, "place": "an fcc hollow (above no atom of the second layer)", "nearest_neighbours_A": "3 Cu at 2.36", "height_over_the_clean_slab's_outermost_atom_A": 1.67, "most_displaced_atom_of_the_slab": "Cu, by 0.12 Å", "adatom's_Bader_charge_e": 0.13, "adatom's_Hirshfeld_moment_muB": 2.14, "cell's_moment_muB": 2.15, "change_in_the_work_function_eV": -0.23, "atoms_around_the_adatom_A": "Co 0.00 0.00 0.00; Cu 0.01 1.68 -1.66; Cu -1.45 -0.85 -1.66; Cu 1.46 -0.84 -1.66; Cu -2.65 1.53 -1.64; Cu 0.01 -3.08 -1.64; Cu 2.67 1.53 -1.64; Cu -1.34 0.77 -3.57; Cu 1.35 0.77 -3.57; Cu 0.01 -1.55 -3.57"}}, "in_the_other_searches": {"PBEsol": {"lowest site": {"place": "an hcp hollow (above an atom of the second layer)", "nearest_neighbours_A": "3 Cu at 2.25, 1 Cu at 2.56", "size_of_the_adatom's_moment_muB": 1.82}, "saddle of the easiest hop": {"place": "0.4 Å from an fcc hollow (above no atom of the second layer)", "nearest_neighbours_A": "2 Cu at 2.28, 1 Cu at 2.41", "size_of_the_adatom's_moment_muB": 2.05}}, "RPBE": {"lowest site": {"place": "an hcp hollow (above an atom of the second layer)", "nearest_neighbours_A": "2 Cu at 2.41, 1 Cu at 2.42", "size_of_the_adatom's_moment_muB": 2.12}, "saddle of the easiest hop": {"place": "a bridge", "nearest_neighbours_A": "2 Cu at 2.37, 1 Cu at 2.65, 1 Cu at 2.84", "size_of_the_adatom's_moment_muB": 2.13}}}, "clean_surface": {"work_function_eV": {"r²SCAN+rVV10": 4.56, "PBEsol": 4.6, "RPBE": 4.32}, "top_layer's_d_band_centre_from_the_Fermi_level_eV": {"r²SCAN+rVV10": {"Cu": -2.38}}}, "free_atom": {"moment_muB": {"r²SCAN+rVV10": 3.0, "PBEsol": 3.0, "RPBE": 3.0}}, "run_times": ["r²SCAN+rVV10 relaxation of a bulk metal in the DFT code (1 atoms): 12 s on 8 vCPUs (AMD EPYC).", "r²SCAN+rVV10 relaxation of a clean slab (80 atoms): 1,853 s on 16 vCPUs (AMD EPYC).", "search for sites and paths on the learned potential PET-OMat-S v1.0.0 (81 atoms): 172 s on 8 vCPUs (AMD EPYC).", "r²SCAN+rVV10 single points that steer the search in the DFT code, 7 runs (81 atoms): 554 to 1,114 s each on 16 vCPUs (AMD EPYC, Intel Xeon).", "search for sites and paths on the learned potential PET-OMat-S v1.0.0, corrected to the DFT points so far, 15 runs (81 atoms): 94 to 285 s each on 8 vCPUs (AMD EPYC, Intel Xeon).", "r²SCAN+rVV10 points that settle a minimum, and its search for lower states, in the DFT code, 4 runs (81 atoms): 792 to 3,149 s each on 16 vCPUs (AMD EPYC, Intel Xeon).", "r²SCAN+rVV10 points that settle a saddle, and its search for lower states, in the DFT code, 2 runs (81 atoms): 2,361 to 3,078 s each on 16 vCPUs (Intel Xeon).", "r²SCAN+rVV10 single point of a clean slab, with the search for lower states, in the DFT code (80 atoms): 2,869 s on 16 vCPUs (Intel Xeon).", "r²SCAN+rVV10 states of a free atom in the DFT code (1 atoms): 275 s on 8 vCPUs (AMD EPYC).", "r²SCAN+rVV10 single points for the adatom's vibrations in the DFT code, 2 runs (81 atoms): 2,021 to 4,882 s each on 16 vCPUs (Intel Xeon).", "PBEsol relaxation of a bulk metal in the DFT code (1 atoms): 8 s on 8 vCPUs (AMD EPYC).", "PBEsol relaxation of a clean slab, 2 runs (80 atoms): 22 to 283 s each on 16 vCPUs (AMD EPYC).", "PBEsol single point of a clean slab, with the search for lower states, in the DFT code (80 atoms): 527 s on 16 vCPUs (AMD EPYC).", "PBEsol states of a free atom in the DFT code (1 atoms): 26 s on 8 vCPUs (AMD EPYC).", "PBEsol points that settle a minimum, and its search for lower states, in the DFT code, 2 runs (81 atoms): 423 to 441 s each on 16 vCPUs (AMD EPYC, Intel Xeon).", "PBEsol points that settle a saddle, and its search for lower states, in the DFT code, 2 runs (81 atoms): 384 to 1,208 s each on 16 vCPUs (AMD EPYC, Intel Xeon).", "PBEsol single points that steer the search in the DFT code, 4 runs (81 atoms): 16 to 26 s each on one H100.", "PBEsol points that settle a minimum, and its search for lower states, in the DFT code, 3 runs (81 atoms): 27 to 72 s each on one H100.", "PBEsol points that settle a saddle, and its search for lower states, in the DFT code, 2 runs (81 atoms): 35 to 46 s each on one H100.", "RPBE relaxation of a bulk metal in the DFT code (1 atoms): 9 s on 8 vCPUs (AMD EPYC).", "RPBE relaxation of a clean slab, 2 runs (80 atoms): 37 to 296 s each on 16 vCPUs (AMD EPYC).", "RPBE single point of a clean slab, with the search for lower states, in the DFT code (80 atoms): 621 s on 16 vCPUs (Intel Xeon).", "RPBE states of a free atom in the DFT code (1 atoms): 30 s on 8 vCPUs (AMD EPYC).", "RPBE points that settle a minimum, and its search for lower states, in the DFT code, 2 runs (81 atoms): 552 to 896 s each on 16 vCPUs (Intel Xeon).", "RPBE points that settle a saddle, and its search for lower states, in the DFT code, 2 runs (81 atoms): 650 to 2,446 s each on 16 vCPUs (Intel Xeon).", "r²SCAN+rVV10 points that settle a saddle, and its search for lower states, in the DFT code (81 atoms): 101 s on one H100.", "RPBE points that settle a saddle, and its search for lower states, in the DFT code (81 atoms): 76 s on one H100.", "RPBE single points that steer the search in the DFT code, 3 runs (81 atoms): 13 to 26 s each on one H100.", "RPBE points that settle a minimum, and its search for lower states, in the DFT code, 2 runs (81 atoms): 37 to 68 s each on one H100.", "r²SCAN+rVV10 points that settle a minimum, and its search for lower states, in the DFT code (81 atoms): 70 s on one H100."]}